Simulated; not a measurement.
{"title": "Diffusion of Cu through IrO₂, by Ir vacancies", "series": ["Cu in conducting borides, oxides and phosphides, on a metal's site", "Guests in IrO₂, on the Ir site"], "method": "Plane-wave PAW DFT in our DFT code, in a neutral periodic cell of the ideal crystal, of fixed size, at 0 K, with no zero-point energy or spin–orbit coupling. The learned potential PET-MAD-S 1.6 proposed starting structures, and gives none of the values. r²SCAN relaxed them with quicker settings: a 2×2×2 k-mesh, a smearing of 0.2 eV, coarser grids, larger cores for a host's late metals, and plane waves that fade out around 390 eV. r²SCAN's energies are single points at those structures, on a 5×5×5 mesh (interpolated from a coarser one) with that cutoff at 570 eV and a search for lower electronic and magnetic states, and are extrapolated from a smearing of 0.1 eV to none. PBEsol, RPBE and optB86b-vdW gave single points on the coarse mesh, with spin only where r²SCAN has moments and with those structures stretched to each one's own lattice, and take r²SCAN's correction for the mesh. HSE06 did likewise at r²SCAN's lattice, for r²SCAN's lowest form and highest saddle alone, though a hybrid on so coarse a mesh is unreliable in a conductor.", "search": "The potential found 19 forms and tried 100 paths between them. r²SCAN then made 20 relaxations, screened the saddles that could matter by single points, and made 17 climbing-image elastic bands, from bent starts. No saddle's vibrations were calculated. The search allows one vacancy, within 5.7 Å of the guest, and at most one host atom on a wrong site, so it leaves out clusters of vacancies. This is diffusion through the perfect lattice, while in a real film grain boundaries are often much faster.", "definitions": "The migration barrier is the highest saddle of the lowest path found on which the guest can travel without end, over the defect's lowest form. The pair has to travel as a whole, so the vacancy must also get round the guest, or leave it and come back. A binding energy is positive where the two attract. The activation energies are the highest saddle over the lone guest on its site, with and without the cost of making the vacancy, and hold at low temperature while few guests are paired. But where a vacancy costs less than the binding energy, most guests on these sites are paired in equilibrium, so the one with equilibrium vacancies counts from the pair, and equals the migration barrier. Clusters aren't allowed for. A guest that prefers another sort of site has to pay that difference too. A removed host atom goes to a reservoir at either of two limits. Each is where the host meets that pure element (face-centred cubic Ir; O₂ gas) or, if that comes first, where the other element's vacancies cost nothing. Each method has its own limits, which are named as in r²SCAN. These are outer bounds, which ignore antisites, the host's other compounds and any that the guest would form. A relaxation volume is by how much the defect would swell the crystal at a fixed shape (which the bulk modulus also assumes), and directions are on the conventional cell's three axes.", "known_errors": "Against measurements, the main method's activation energies with equilibrium vacancies, taken at a pure element's chemical potential or midway between the two and not at these records' narrower limits, were 51% off on average (2.25 eV, and at worst 101% too high, for Mo in MoSi₂) for 10 cases in TiC, ZrC, NbC, NiAl, MoSi₂, TiSi₂, CoSi₂ and TiN, and 9 were too high. That misses our mark for the values. The other functionals erred alike. The cell's size and the search's limits explain a part. The rest, which wasn't tested, is probably that real samples are off stoichiometry, and diffuse by clusters of defects or along boundaries. So diffusion in a real film may be many decades faster. The barrier wasn't checked apart from the other terms. In tests, a final mesh 1.6 times as dense moved 9 barriers by 0.01 eV on average (0.4% of their size, and 0.03 eV at most), and 21 vacancies' formation energies by 0.03 eV on average (1.4% of their size, and 0.13 eV at most). Cells of twice the size moved 14 barriers by 0.09 eV on average (3.0% of their size, and 0.39 eV at most), and 12 vacancies' formation energies by 0.07 eV on average (2.3% of their size, and 0.29 eV at most). VASP in our DFT code's place moved 7 barriers by 0.01 eV on average (0.3% of their size, and 0.02 eV at most), and 4 vacancies' formation energies by 0.01 eV on average (0.3% of their size, and 0.02 eV at most). The search can miss a lower path or form. Of 53 routes that a test searched again, twice as hard and with other potentials, 4 ended with a saddle or a resting form over 0.1 eV lower, and 2 with one that much higher, by up to 23% of the barrier. Binding energies are less sure in proportion. The denser mesh moved 7 of them by 0.03 eV on average (9% of their size, and 0.06 eV at most), and the larger cells moved 10 by 0.04 eV (10%, and 0.14 eV at most).", "doubts": ["Some of these results are doubtful; see the notes after them."], "host": {"name": "IrO₂", "structure": "rutile", "space_group": "P4_2/mnm (136)", "r²SCAN lattice constants, Å": [4.488, 4.488, 3.161], "r²SCAN bulk modulus, GPa": 305, "supercell": "144 sites, at least 12.69 Å from their images", "formation energy, eV per atom": {"r²SCAN": -0.95, "PBEsol": -0.88, "RPBE": -0.61, "optB86b-vdW": -0.95}, "r²SCAN mean Bader charges, e": {"Ir": 1.86, "O": -0.93}, "r²SCAN chemical potentials, in eV from the pure elements'": {"Ir-rich": {"Ir": 0.0, "O": -1.43}, "O-rich": {"Ir": -2.86, "O": 0.0}}}, "values": {"migration barrier, eV": {"r²SCAN": 4.66, "PBEsol": 4.53, "RPBE": 4.0, "optB86b-vdW": 4.38, "HSE06": 4.94}, "vacancy's formation energy, eV": {"against pure Ir": {"r²SCAN": 3.88, "PBEsol": 2.99, "RPBE": 2.2, "optB86b-vdW": 3.08}, "Ir-rich": {"r²SCAN": 3.88, "PBEsol": 2.99, "RPBE": 2.2, "optB86b-vdW": 3.08}, "O-rich": {"r²SCAN": 1.02, "PBEsol": 0.34, "RPBE": 0.38, "optB86b-vdW": 0.24}}, "activation energy with equilibrium vacancies, eV": {"Ir-rich": {"r²SCAN": 8.52, "PBEsol": 7.46, "RPBE": 6.16, "optB86b-vdW": 7.42}, "O-rich": {"r²SCAN": 5.66, "PBEsol": 4.81, "RPBE": 4.34, "optB86b-vdW": 4.58}}, "binding energy of the lowest pair, eV": {"r²SCAN": 0.03, "PBEsol": 0.06, "RPBE": 0.04, "optB86b-vdW": 0.04}, "activation energy at a fixed concentration of vacancies, eV": {"r²SCAN": 4.64, "PBEsol": 4.47, "RPBE": 3.96, "optB86b-vdW": 4.34}, "r²SCAN binding energy of a pair 5.49 Å apart, eV": 0.03, "the path's highest hop that moves the guest": {"in which": "the guest moves 3.42 Å", "its top over the lowest pair, eV": {"r²SCAN": 2.14, "PBEsol": 1.99, "RPBE": 1.69, "optB86b-vdW": 1.92}}, "directions": "That barrier is for travel along [0 0 1] or any equivalent. A vacancy that goes further than 5.7 Å from the guest wasn't tried, and might open more directions at that barrier.", "migration barrier in all three dimensions (an upper bound), eV": {"r²SCAN": 4.79, "PBEsol": 4.64, "RPBE": 4.08, "optB86b-vdW": 4.46}, "agreement": "r²SCAN, PBEsol, RPBE and optB86b-vdW put the migration barrier from 4.00 to 4.66 eV, a spread of 14% of r²SCAN's value."}, "rates": {"about": "Each is log₁₀ of a rate in s⁻¹, as ν exp(−E/kT) with that functional's energy. ν is 5 THz, the frequency in a sine-shaped well of the limiting hop's r²SCAN height, length and mass. That leaves out the entropy and the number of equivalent hops, which can add two or more decades, and an error of 0.1 eV is 0.75 decades at 400 °C.", "one pair's passages over the highest saddle": {"100 °C": {"r²SCAN": -50.3, "PBEsol": -48.5, "RPBE": -41.3, "optB86b-vdW": -46.5}, "400 °C": {"r²SCAN": -22.2, "PBEsol": -21.2, "RPBE": -17.2, "optB86b-vdW": -20.1}, "800 °C": {"r²SCAN": -9.2, "PBEsol": -8.6, "RPBE": -6.1, "optB86b-vdW": -7.9}}}, "the lowest form, in r²SCAN": {"form": "The guest is on a site of Ir, 0.01 Å from its centre. Empty site: Ir (5.5 Å from the guest).", "guest's nearest atoms' distances, Å": {"O": [1.94, 1.95, 2.04, 2.05, 2.06, 2.07]}, "guest's Bader charge, e": 1.36, "guest's Bader volume, Å³": 8.3, "guest's moment, μB": 0.75, "relaxation volume, Å³": -5.2, "atoms around the guest (x y z from it, Å)": "O 1.41 1.34 0.00; O -1.37 -1.39 0.00; O -0.87 0.86 -1.63; O 0.88 -0.88 1.63; O -0.90 0.86 1.65; O 0.88 -0.90 -1.65; Ir 0.00 -0.01 3.15; Ir 0.01 -0.01 -3.15; O -1.37 3.07 0.03; O -3.08 1.37 0.00; O 3.09 -1.39 0.00; O 1.38 -3.10 -0.01"}, "the highest saddle, in r²SCAN": {"on a hop in which": "an atom of Ir moves 2.06 Å", "that atom's nearest atoms' distances, Å": {"O": [1.77, 1.78, 1.83]}, "guest's nearest atoms' distances, Å": {"O": [1.94, 1.97, 1.99, 2.0, 2.0, 2.49]}, "guest's Bader charge, e": 1.24, "guest's Bader volume, Å³": 8.2, "guest's moment, μB": 0.65, "relaxation volume, Å³": 0.4, "atoms around the guest (x y z from it, Å)": "O 1.45 1.28 0.09; O -0.90 0.76 -1.58; O 0.99 -0.80 -1.53; O -0.78 0.70 1.70; O -1.17 -1.62 0.10; O 1.21 -0.92 1.97; Ir 1.60 -1.88 0.54; Ir 0.03 -0.14 -3.04; O -1.31 2.94 0.08; O -3.03 1.23 0.08; Ir 0.07 -0.13 3.28; Ir -2.20 2.11 -1.52; Ir -2.16 2.06 1.67; Ir 2.31 2.10 -1.48"}, "path": {"about": "Energies here are r²SCAN's with the quicker settings, over form A, which is the lowest with the final ones. These hops can be repeated without end, and each round advances the guest by 3.16 Å along [0 0 1] on average.", "forms": {"A": {"energy, eV": 0.0, "form": "The guest is on a site of Ir, 0.01 Å from its centre. Empty site: Ir (5.5 Å from the guest)."}, "B": {"energy, eV": 0.02, "form": "The guest is on a site of Ir, 0.02 Å from its centre. Empty site: Ir (4.5 Å from the guest)."}, "C": {"energy, eV": 2.25, "form": "The guest is on a site of Ir, 0.11 Å from its centre. Empty or shared sites: Ir (3.5 Å from the guest), Ir (4.4 Å from the guest). An atom of Ir (3.6 Å from the guest) lies off the sites, 1.84 Å from an atom of O."}, "D": {"energy, eV": 0.26, "form": "The guest is on a site of Ir, 0.07 Å from its centre. Empty site: Ir (3.5 Å from the guest)."}, "E": {"energy, eV": 0.35, "form": "The guest is on a site of Ir, 0.12 Å from its centre. Empty site: Ir (3.4 Å from the guest)."}, "F": {"energy, eV": 2.67, "form": "The guest lies off the sites, 0.74 Å from the nearest. Empty or shared sites: Ir (0.7 Å from the guest), Ir (4.2 Å from the guest), Ir (4.2 Å from the guest). An atom of Ir (2.5 Å from the guest) lies off the sites, 1.84 Å from an atom of O."}}, "hops": [{"from": "B", "to": "C", "in which": "an atom of Ir moves 2.36 Å", "top, eV": 4.42}, {"from": "C", "to": "D", "in which": "an atom of Ir moves 1.25 Å", "top, eV": 3.17}, {"from": "D", "to": "E", "in which": "the guest moves 3.42 Å", "top, eV": 2.03}, {"from": "E", "to": "F", "in which": "an atom of Ir moves 2.06 Å", "top, eV": 4.63}, {"from": "F", "to": "E", "in which": "an atom of Ir moves 2.06 Å", "top, eV": 4.63}, {"from": "E", "to": "D", "in which": "the guest moves 3.42 Å", "top, eV": 2.03}, {"from": "D", "to": "C", "in which": "an atom of Ir moves 1.25 Å", "top, eV": 3.17}, {"from": "C", "to": "B", "in which": "an atom of Ir moves 2.36 Å", "top, eV": 4.42}]}, "notes_on_the_results": {"doubts": ["The final run for the lowest pair fell 0.22 eV into another electronic or magnetic state, and the atoms weren't relaxed again.", "The final run for the highest saddle fell 0.18 eV into another electronic or magnetic state, and the atoms weren't relaxed again.", "The final run for another saddle fell 0.10 eV into another electronic or magnetic state, and the atoms weren't relaxed again.", "The final run for the lone guest fell 0.22 eV into another electronic or magnetic state, and the atoms weren't relaxed again."]}, "run_times": ["r²SCAN relaxation of the perfect supercell, in our DFT code (144 atoms): 59 s on 16 vCPUs (AMD EPYC).", "r²SCAN single points at the full cutoff, on the fine mesh with a search for lower electronic states, and on the coarse mesh, in our DFT code, 12 runs (143 to 144 atoms): 539 to 6,297 s each on 32 vCPUs (AMD EPYC, Intel Xeon).", "single points in PBEsol, RPBE, optB86b-vdW, in our DFT code, 4 runs (143 to 144 atoms): 159 to 30,568 s each on 8 vCPUs (AMD EPYC).", "relaxations of a reference crystal or molecule in each functional, in our DFT code, 8 runs (1 to 6 atoms): 6 to 46 s each on 8 vCPUs (AMD EPYC).", "a search for forms and paths with the learned potential PET-MAD-S 1.6, which only proposes structures (143 atoms): 3,912 s on 8 vCPUs (AMD EPYC).", "a stretch of the search for the lowest path, which is many r²SCAN relaxations and elastic bands, in our DFT code, 5 runs (143 atoms): 2,270 to 3,557 s each on 16 vCPUs (AMD EPYC, Intel Xeon).", "single points in HSE06, in our DFT code (143 atoms): 1,643 s on one H100.", "a search for single sites' forms with the learned potential PET-MAD-S 1.6, which only proposes structures, 2 runs (143 to 144 atoms): 205 to 1,328 s each on 4 vCPUs (AMD EPYC).", "r²SCAN relaxations of one site, in our DFT code, 2 runs (143 to 144 atoms): 71 to 128 s each on 8 vCPUs (AMD EPYC)."]}